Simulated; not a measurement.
{"formula": "Mg3ZrTi2N6", "space_group": "C2/m", "property": "dielectric response", "method": {"name": "r²SCAN perturbation theory, at 0 K", "program": "dft"}, "notes": ["In our tests on crystals that have gaps under 1.5 eV and no Pb or Bi, the electronic permittivity was up to 40% off.", "The indices and the reflectance, at normal incidence, hold well below the gap and above the vibrations, and the polarisability is by Clausius and Mossotti's relation. A single permittivity is a mean over directions, and the single index and the reflectance follow from the mean electronic permittivity. The principal indices are listed lowest first, and the birefringence is their spread.", "Tensors have x along a and y in the plane of a and b, and a Born tensor is that of the atom at its site's listed position, with a row for each direction of the field. An element's sites are numbered in the structure's order.", "The listed frequencies are harmonic, at Γ and transverse, with each degenerate set given once, and a negative one is imaginary. Stability away from Γ wasn't calculated."], "values": {"static_permittivity": null, "electronic_permittivity": 9.24, "ionic_permittivity": null, "refractive_index": 3.04, "principal_refractive_indices": [2.599, 3.238, 3.239], "birefringence": 0.64, "reflectance_below_the_gap": 0.255, "electronic_polarisability_Å3_per_formula_unit": 21.7, "static_permittivity_tensor": null, "electronic_permittivity_tensor": [[10.5, 0, 0], [0, 10.5, 0], [0, 0, 6.76]], "born_charges_e": [{"site": "Mg1", "mean": 2.29, "tensor": [[1.7, 0, 0.05], [0, 2.05, 0], [0, 0, 3.13]]}, {"site": "Mg2", "mean": 2.29, "tensor": [[1.96, 0, -0.03], [0, 1.78, 0], [0, 0, 3.14]]}, {"site": "Zr", "mean": 5.48, "tensor": [[6.82, 0, 0], [0, 6.86, 0], [-0.07, 0, 2.75]]}, {"site": "Ti", "mean": 5.58, "tensor": [[6.89, 0, 0], [0, 6.85, 0], [0.03, 0, 3.0]]}, {"site": "N1", "mean": -3.94, "tensor": [[-4.13, 0, -0.24], [0, -4.59, 0], [-0.16, 0, -3.09]]}, {"site": "N2", "mean": -3.91, "tensor": [[-4.49, -0.22, 0.13], [-0.19, -4.25, -0.21], [0.08, -0.13, -2.99]]}], "infrared_active_frequencies_cm-1": [-46, -34, 163, 260, 267, 293, 317, 324, 349, 349, 359, 449, 467, 480, 538, 568, 581, 630], "permittivity_that_each_adds": null, "other_optical_frequencies_cm-1": [58, 278, 285, 318, 370, 376, 440, 450, 483, 512, 532, 555, 570, 634, 698], "highest_polar_longitudinal_frequency_cm-1": 698}, "structure": {"cell": {"a": 5.337, "b": 9.25, "c": 5.338, "beta": 109.42}, "sites": [["Mg", "2a", 0, 0, 0], ["Mg", "4g", 0, 0.3308, 0], ["Zr", "2d", 0, 0.5, 0.5], ["Ti", "4h", 0, 0.1667, 0.5], ["N", "4i", 0.2332, 0, 0.7341], ["N", "8j", 0.2505, 0.1723, 0.2684]], "relaxed_in": "r²SCAN", "starting_structure": "a calculated one from the Alexandria database"}, "ground_state": {"method": "r²SCAN", "program": "dft", "energy_above_hull_meV_per_atom": 27, "magnetic_order": "none"}, "notes_on_the_results": {"notes": ["The static permittivity is too unsure to count as a result. A vibration at Γ is imaginary, at 46i cm⁻¹, so in r²SCAN the crystal would distort, unless zero-point motion or heat holds it. The ions' response holds only at a minimum. Moving the atoms along the vibration at 46i cm⁻¹ would lower the space group to Cm. From the electrons and the real vibrations alone, the static permittivity would be 30.1 along b, and from 25.6 to 30.0 in the plane of a and c, with a mean of 28.6.", "The lowest optical vibration's kinetic energy is 40% N, 34% Ti, 15% Mg and 11% Zr, and the highest one's 100% N.", "By site, the lowest vibration's kinetic energy is 34% Ti, 31% N2 and 11% Zr.", "The structure's symmetry forbids piezoelectricity.", "The remaining notes are on the crystal's structure and ground state.", "At its size, the gap in r²SCAN is typically 20 to 40% too narrow, by our tests, and can be under half the real one."], "on_the_method": {"known_error": "In our tests against measurements, in r²SCAN, electronic permittivities over 5, in transition metals' compounds, were typically 16% too high (12 crystals)."}}, "run_times": {"this_property": ["r²SCAN DFPT Γ-point phonons, permittivity and Born charges with their ground state (12 atoms, 5×5×5 k-mesh, 6×6×6 k-mesh for the field's response in a reduced basis): 8.6 min on 16 vCPUs (AMD EPYC)."]}}